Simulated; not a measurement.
{"formula": "Ti2RhAl3", "space_group": "P6_3/mmc", "property": "orbital make-up of the electronic states", "method": {"name": "r²SCAN, with Löwdin's projections of the states", "program": "our DFT code", "known_error": "In our tests on 61 crystals, our DFT code and VASP agreed within 0.05 eV on a centre and 1 point on a share nine times in ten, but another choice of orbitals often changes a share by 10 to 60% of itself, and typically moves a centre by 0.1 eV, or by 0.3 for an early metal's d and 0.7 for a metal's p."}, "notes": ["Our DFT code projects the states on free atoms' orbitals, made orthogonal by Löwdin's method, and our own script averages over energy, so counts and shares are approximate.", "A shell's centre is the mean energy of the middle 80% of its filled states, over all its element's atoms, and its marks are the means around their 10% and 90% points. Its count includes its share of the bonds, so a formally empty shell has one too.", "Energies are from the Fermi level, and states are counted down to −12 eV, or −17 for Ti 3d and Al 3p. A shell may have gaps between its marks, so its centre is a mean and needn't be a level. Weight in a distant band can pull a mark far out, and the centre too.", "Densities of states are of both spins, and are converged to about 5%, except beside narrow peaks and in dips. Those at the Fermi level are averaged over about 0.1 eV, so beside a steep edge they take in its tail.", "The rest of the states lies in shells that aren't named, such as most elements' outer s, or in no orbital, as between the atoms. Most metals' empty p shells aren't projected on, so their neighbours' counts and shares take in part of that weight.", "The remaining notes are on the crystal's structure and ground state.", "r²SCAN can give a metal moments that are too large, or that the real one lacks, and can choose the wrong order."], "structure": {"cell": {"a": 5.172, "c": 8.024}, "sites": [["Ti", "4f", "1/3", "2/3", 0.0657], ["Rh", "2a", 0, 0, 0], ["Al", "6h", 0.8312, 0.6624, 0.25]], "relaxed_in": "r²SCAN", "starting_structure": "a calculated one from the Alexandria database"}, "values": {"filled_shells": {"Ti 3d": {"electrons_per_atom": 2.8, "centre_eV": -1.41, "lower_mark_eV": -4.0, "upper_mark_eV": -0.3}, "Rh 4d": {"electrons_per_atom": 8.5, "centre_eV": -2.98, "lower_mark_eV": -4.7, "upper_mark_eV": -1.2}, "Al 3p": {"electrons_per_atom": 2.4, "centre_eV": -3.39, "lower_mark_eV": -7.2, "upper_mark_eV": -0.7}}, "states_at_the_fermi_level_per_eV_per_atom": 0.44, "mean_states_per_eV_per_atom_in_ranges_from_the_fermi_level": {"−1.5 to 0 eV": 0.75, "−0.3 to 0 eV": 0.62, "0 to 0.3 eV": 0.37, "0 to 1.5 eV": 0.64}, "shares_at_the_fermi_level_percent": {"Ti 3d": 54, "Al 3p": 23, "Rh 4d": 16, "the rest": 8}, "states_at_the_fermi_level_per_eV_per_atom_of_its_element": {"Ti 3d": 0.71, "Rh 4d": 0.42, "Al 3p": 0.2}}, "ground_state": {"method": "r²SCAN", "program": "our DFT code", "energy_above_hull_meV_per_atom": 39, "magnetic_order": "ferromagnetic"}, "notes_on_the_results": {"notes": ["Within 1.5 eV of the Fermi level the density of states, per eV and atom and averaged over about 0.1 eV, is highest (1.00) at −0.50 eV. It stays above half of that from −1.78 to −0.03 eV, which reaches beyond those 1.5 eV. Within 1.5 eV of the Fermi level it is lowest (0.36) at +0.15 eV."]}, "run_times": {"this_property": ["Our DFT code, r²SCAN single point with density of states (12 atoms, 320 k-points, 1,800-point k-mesh for the density of states, spin-polarised): 49 s on 16 vCPUs (Intel Xeon)."]}}